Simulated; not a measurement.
{"formula": "Ba2MgAu", "space_group": "R3m", "property": "magnetic moments under pressure", "method": {"name": "r²SCAN+rVV10, from cells of slightly less and more volume with the shape and atoms relaxed, at 0 K", "program": "dft", "known_error": "In our tests of r²SCAN on three strongly magnetic metals, the net moment's fall with pressure was within 12% of the measured one in two of them, but three times too small in YFe₂, and in 29 crystals whose d ln m/d ln V was 1 or more, another meta-GGA found no magnetic order in half, and typically differed by a factor of two in the rest."}, "notes": ["Its molecules, chains or layers are only weakly bound to one another, so the modulus, and any slope per GPa, is rough.", "The values leave out spin–orbit coupling.", "The remaining notes are on the crystal's structure and ground state.", "r²SCAN+rVV10 can give a metal moments that are too large, or that the real one lacks, and can choose the wrong order."], "caution": "The crystal's structure or ground state is in some doubt; see the notes after the results.", "structure": {"cell": {"a": 4.76, "c": 25.14}, "sites": [["Ba", "3a", 0, 0, 0], ["Ba", "3a", 0, 0, 0.1803], ["Mg", "3a", 0, 0, 0.423], ["Au", "3a", 0, 0, 0.7584]], "relaxed_in": "r²SCAN+rVV10", "starting_structure": "a calculated one from the Alexandria database"}, "values": {"log_moment_slope_with_log_volume": -0.43, "hydrostatic_bulk_modulus_GPa": 14.6}, "ground_state": {"method": "r²SCAN+rVV10", "program": "dft", "energy_above_hull_meV_per_atom": 49, "magnetic_order": "ferromagnetic", "kind_of_order_is_decided_in_this_method": false}, "notes_on_the_results": {"notes": ["With 2% less and more volume (steps of 0.02 in ln V), and the shape and atoms relaxed, in the same magnetic order, the pressure changes by +0.30 and −0.28 GPa, which is a bulk modulus of 14.6 GPa. Each 1% of volume changes a by 0.18% and c by 0.64%.", "The integral of the spin density's size, which is 0.23 μB per atom, changes by +0.88% when squeezed and by −0.85% when stretched, so d ln m/d ln V is −0.43. The net moment changes by +0.004 and −0.008 μB per formula unit.", "The remaining notes are on the crystal's structure and ground state.", "The magnetic order is undecided, since a rougher run with opposed spins, which are slight within the atomic spheres, ended near or below parallel spins and wasn't followed up."]}, "run_times": {"this_property": ["r²SCAN+rVV10 relaxation in a fixed cell, 5 runs (4 atoms, 1,372 k-points, spin-polarised): from 32 s (2 steps) to 77 s (4 steps) on 16 vCPUs (AMD EPYC), summing to 4.2 min."]}}